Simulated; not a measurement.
{"formula": "FrIn3Br8", "space_group": "P-3m1", "property": "relaxed structure and formation energy", "method": {"name": "r²SCAN+rVV10", "program": "dft", "known_error": "On compounds with a large volume per atom in our tests, it missed measured formation enthalpies by 0.06 eV per atom and volumes by 1.7% on average."}, "notes": ["A learned potential took the relaxation's first steps, and DFT finished it. No distortion of lower symmetry was looked for, except any that an order of spins or orbitals brings, so the crystal may be unstable against one.", "The values with spin–orbit coupling rest on a further run, with no atom moved. All the others leave it out.", "The hull is built from a list of measured and predicted phases of these elements, in the same method. Most of those were relaxed by a learned potential and then loosely by DFT, which in a few left the potential's cell as it was.", "A label such as In1 counts that element's sites, in the structure's order.", "The formation energy is relative to bcc Fr (a calculated form, as the solid has never been made), fcc In and solid Br₂.", "Our list of phases has no other structure of this formula, so none was compared.", "Nearly all the compounds of Fr from which the hull is built are copies of like elements' compounds, so a missing competing phase is likelier than usual.", "Francium has no stable isotope, so this crystal is radioactive.", "The gap of a halide in r²SCAN+rVV10 is typically 25 to 35% too narrow, by our tests."], "structure": {"cell": {"a": 7.899, "c": 10.608}, "sites": [["Fr", "1a", 0, 0, 0], ["In", "1b", 0, 0, 0.5], ["In", "2d", "1/3", "2/3", 0.1949], ["Br", "2d", "1/3", "2/3", 0.9588], ["Br", "6i", 0.1615, 0.8385, 0.2818]], "relaxed_in": "r²SCAN+rVV10", "before_relaxation": {"source": "a guess, made by putting other elements into another crystal's structure, with its cell estimated from like compounds, by learned potentials and a fit to DFT's volumes", "space_group": "P-3m1", "cell": {"a": 8.004, "c": 10.682}, "sites": [["Fr", "1a", 0, 0, 0], ["In", "1b", 0, 0, 0.5], ["In", "2d", "1/3", "2/3", 0.1934], ["Br", "2d", "1/3", "2/3", 0.9577], ["Br", "6i", 0.1614, 0.8386, 0.2774]]}}, "values": {"formation_energy_eV_per_atom": -1.053, "energy_above_hull_meV_per_atom": 106, "band_gap_eV": 2.24, "gap_is_direct": false, "least_direct_gap_eV": 2.53, "density_g_per_cm3": 3.5, "volume_Å3_per_atom": 47.77, "magnetic_order": "none", "formation_energy_with_spin_orbit_eV_per_atom": -1.049, "band_gap_with_spin_orbit_eV": 2.22, "least_direct_gap_with_spin_orbit_eV": 2.47, "dimensions_of_bonding": 3, "is_polar": false, "nearest_neighbours_Å": {"In–Br": 2.5, "Fr–Br": 3.72}, "neighbours": {"Fr": "12 Br (6 at 3.72 and 6 at 4.58 Å) [distorted FrBr₁₂ icosahedron]", "In1": "6 Br at 3.20 Å", "In2": "4 Br (1 at 2.50 and 3 at 2.53 Å) [InBr₄ tetrahedron]", "Br1": "1 In at 2.50 Å and 3 Fr at 4.58 Å", "Br2": "2 In at 2.53 and 3.20 Å (155° apart) and 1 Fr at 3.72 Å"}, "lowest_mixture_of_other_formulas": [{"formula": "InBr3", "space_group": "C2/m", "share_of_atoms": 0.389, "formation_energy_eV_per_atom": -1.007, "structure_is_from": "the Materials Project"}, {"formula": "Fr3In2Br9", "space_group": "R-3c", "share_of_atoms": 0.389, "formation_energy_eV_per_atom": -1.51, "structure_is_by_analogy": true}, {"formula": "In7Br9", "space_group": "Pa-3", "share_of_atoms": 0.222, "formation_energy_eV_per_atom": -0.812, "structure_is_from": "the Materials Project"}], "energy_above_that_mixture_meV_per_atom": 106}, "notes_on_the_results": {"notes": ["Through its 6 Br, In1 shares corners with 6 In (In–Br–In 155°). Through its 4 Br, In2 shares corners with 3 In (In–Br–In 155°). That count leaves out Fr.", "The relaxed crystal is itself among the listed phases, one built by analogy with a form of CsIn₃Br₈.", "No moments survive from a start with parallel spins.", "The band gap is indirect, from K to A. The least direct gap lies at A."]}, "run_times": {"relaxation_and_ground_state": ["The learned potential PET-MAD, first guess at the structure, which DFT may not use (12 atoms): 8 s on 4 vCPUs (AMD EPYC).", "r²SCAN+rVV10 single point, 2 runs (12 atoms, 18 k-points): 37 s and 99 s (spin-polarised) on 4 vCPUs (Intel Xeon).", "r²SCAN+rVV10 relaxation (12 atoms, 18 k-points, 9 steps): 6.4 min on 4 vCPUs (Intel Xeon).", "r²SCAN+rVV10 relaxation (12 atoms, 100 k-points, 2 steps): 34 s on 16 vCPUs (Intel Xeon).", "r²SCAN+rVV10 single point with band energies (12 atoms, 18 k-points, bands at 30 k-points): 22 s on 16 vCPUs (Intel Xeon).", "r²SCAN+rVV10 single point with band energies (12 atoms, 18 k-points, bands at 8 k-points): 50 s on 4 vCPUs (Intel Xeon).", "r²SCAN+rVV10+SOC single point with band energies (12 atoms, 18 k-points, bands at 9 k-points): 53 s on 16 vCPUs (AMD EPYC).", "Together these used 68 vCPU-minutes."]}}